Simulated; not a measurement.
{"formula": "NaHS3", "space_group": "P2_1", "property": "orbital make-up of the electronic states", "method": {"name": "r²SCAN, with Löwdin's projections of the states", "program": "our DFT code", "known_error": "In our tests on 61 crystals, our DFT code and VASP agreed within 0.05 eV on a centre and 1 point on a share nine times in ten, but another choice of orbitals often changes a share by 10 to 60% of itself, and typically moves a centre by 0.1 eV, or by 0.3 for an early metal's d and 0.7 for a metal's p."}, "notes": ["Our DFT code projects the states on free atoms' orbitals, made orthogonal by Löwdin's method, and our own script averages over energy, so counts and shares are approximate.", "A shell's centre is the mean energy of the middle 80% of its filled states, over all its element's atoms, and its marks are the means around their 10% and 90% points. Its count includes its share of the bonds, so a formally empty shell has one too.", "Energies are from the valence-band top, and states are counted down to −12 eV, or −17 for S 3p. A shell may have gaps between its marks, so its centre is a mean and needn't be a level. Weight in a distant band can pull a mark far out, and the centre too.", "The shares of the highest filled and the lowest empty state are means over any states that are degenerate with them. Those within 0.3 eV can differ, since a flatter band nearby can outweigh that state.", "The rest of the states lies in shells that aren't named, such as most elements' outer s, or in no orbital, as between the atoms. Most metals' empty p shells aren't projected on, so their neighbours' counts and shares take in part of that weight.", "The remaining notes are on the crystal's structure and ground state.", "The gap in r²SCAN is typically 20 to 30% too narrow, by our tests."], "structure": {"cell": {"a": 4.736, "b": 9.595, "c": 4.62, "beta": 110.02}, "sites": [["Na", "2a", 0.2051, 0, 0.1305], ["H", "2a", 0.1452, 0.301, 0.4323], ["S", "2a", 0.0477, 0.7003, 0.5148], ["S", "2a", 0.398, 0.4384, 0.2655], ["S", "2a", 0.4305, 0.7615, 0.8706]], "relaxed_in": "r²SCAN", "starting_structure": "a calculated one from the Alexandria database"}, "values": {"filled_shells": {"H 1s": {"electrons_per_atom": 0.6, "centre_eV": -6.3, "lower_mark_eV": -10.6, "upper_mark_eV": -2.4}, "S 3p": {"electrons_per_atom": 4.4, "centre_eV": -3.37, "lower_mark_eV": -7.9, "upper_mark_eV": -0.6}}, "shares_within_0.3_eV_of_the_valence_band_top_percent": {"S 3p": 96, "H 1s": 1, "the rest": 3}, "shares_within_0.3_eV_of_the_conduction_band_bottom_percent": {"S 3p": 77, "H 1s": 1, "the rest": 23}, "shares_of_the_highest_filled_state_percent": {"S 3p": 97, "the rest": 3}, "shares_of_the_lowest_empty_state_percent": {"S 3p": 72, "H 1s": 1, "the rest": 27}}, "ground_state": {"method": "r²SCAN", "program": "our DFT code", "energy_above_hull_meV_per_atom": 39, "magnetic_order": "none"}, "run_times": {"this_property": ["Our DFT code, r²SCAN single point with density of states (10 atoms, 108 k-points, 1,014-point k-mesh for the density of states): 26 s on 16 vCPUs (Intel Xeon)."]}}